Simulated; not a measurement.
{"formula": "Rb3ZnB5O10", "space_group": "P2_1/c", "property": "orbital make-up of the electronic states", "method": {"name": "r²SCAN, with Löwdin's projections of the states", "program": "our DFT code", "known_error": "In our tests on 61 crystals, our DFT code and VASP agreed within 0.05 eV on a centre and 1 point on a share nine times in ten, but another choice of orbitals often changes a share by 10 to 60% of itself, and typically moves a centre by 0.1 eV, or by 0.3 for an early metal's d and 0.7 for a metal's p."}, "notes": ["Our DFT code projects the states on free atoms' orbitals, made orthogonal by Löwdin's method, and our own script averages over energy, so counts and shares are approximate.", "A shell's centre is the mean energy of the middle 80% of its filled states, over all its element's atoms, and its marks are the means around their 10% and 90% points. Its count includes its share of the bonds, so a formally empty shell has one too.", "What a shell has below the lowest energy that is counted, as in the 2s bands of N, O and F, is left out, so its count can be short.", "In our tests against measurement (in arXiv:1505.05245 and arXiv:2007.11150), r²SCAN put the d states of Zn and Cd 1.6 to 3.2 eV too high.", "Energies are from the valence-band top, and states are counted down to −12 eV, or −17 for Rb 4p and Zn 3d. A shell may have gaps between its marks, so its centre is a mean and needn't be a level. Weight in a distant band can pull a mark far out, and the centre too.", "The shares of the highest filled and the lowest empty state are means over any states that are degenerate with them. Those within 0.3 eV can differ, since a flatter band nearby can outweigh that state.", "These states are calculated without spin–orbit coupling, which would split Rb 4p.", "The remaining notes are on the crystal's structure and ground state.", "The gap in r²SCAN is typically 20 to 30% too narrow, by our tests."], "caution": "Some of these results are doubtful; see the notes after them.", "structure": {"cell": {"a": 10.431, "b": 9.367, "c": 13.506, "beta": 122.85}, "sites": [["Rb", "4e", 0.0135, 0.1246, 0.3422], ["Rb", "4e", 0.3091, 0.5697, 0.8025], ["Rb", "4e", 0.4455, 0.1679, 0.8908], ["Zn", "4e", 0.3297, 0.1928, 0.0725], ["B", "4e", 0.0855, 0.1867, 0.1095], ["B", "4e", 0.1364, 0.5373, 0.4383], ["B", "4e", 0.1788, 0.7187, 0.0281], ["B", "4e", 0.3264, 0.0047, 0.5515], ["B", "4e", 0.3743, 0.6178, 0.2281], ["O", "4e", 0.0216, 0.0679, 0.1323], ["O", "4e", 0.0123, 0.7108, 0.9667], ["O", "4e", 0.1871, 0.0894, 0.9269], ["O", "4e", 0.2383, 0.1945, 0.1649], ["O", "4e", 0.2309, 0.6426, 0.5132], ["O", "4e", 0.2313, 0.6042, 0.9827], ["O", "4e", 0.2456, 0.6973, 0.1556], ["O", "4e", 0.3414, 0.1234, 0.5032], ["O", "4e", 0.4132, 0.5126, 0.1747], ["O", "4e", 0.4572, 0.6349, 0.3453]], "relaxed_in": "r²SCAN", "starting_structure": "a calculated one from the Materials Project"}, "values": {"filled_shells": {"Rb 4p": {"electrons_per_atom": 6.0, "centre_eV": -8.84, "lower_mark_eV": -9.0, "upper_mark_eV": -8.3}, "Zn 3d": {"electrons_per_atom": 9.9, "centre_eV": -3.71, "lower_mark_eV": -4.8, "upper_mark_eV": -1.4}, "B 2p": {"electrons_per_atom": 1.1, "centre_eV": -4.8, "lower_mark_eV": -7.4, "upper_mark_eV": -2.0}, "O 2p": {"electrons_per_atom": 5.0, "centre_eV": -2.75, "lower_mark_eV": -6.9, "upper_mark_eV": -0.4}}, "shares_within_0.3_eV_of_the_valence_band_top_percent": {"O 2p": 88, "Zn 3d": 8, "B 2p": 1, "the rest": 3}, "shares_within_0.3_eV_of_the_conduction_band_bottom_percent": {"O 2p": 3, "B 2p": 1, "the rest": 96}, "shares_of_the_highest_filled_state_percent": {"O 2p": 90, "Zn 3d": 7, "B 2p": 1, "the rest": 2}, "shares_of_the_lowest_empty_state_percent": {"O 2p": 2, "the rest": 98}}, "ground_state": {"method": "r²SCAN", "program": "our DFT code", "energy_above_hull_meV_per_atom": 0, "magnetic_order": "none"}, "notes_on_the_results": {"notes": ["The highest energy at which Rb 4p holds most of the states is −8.55 eV, and the next band begins 0.10 eV above that.", "The rest of the states lies in shells that aren't named, such as most elements' outer s, or in no orbital, as between the atoms. At the conduction-band bottom it is so large that the named shells are a poor description. Most metals' empty p shells aren't projected on, so their neighbours' counts and shares take in part of that weight."]}, "run_times": {"this_property": ["Our DFT code, r²SCAN single point with density of states (76 atoms, 3×3×3 k-mesh, 180-point k-mesh for the density of states): 7.2 min on 16 vCPUs (AMD EPYC)."]}}